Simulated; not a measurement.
{"formula": "Cu2Sb", "space_group": "P4/nmm", "property": "electron–phonon coupling and superconductivity", "method": {"name": "Harmonic phonons and their coupling to the electrons by linear response in r²SCAN, without spin–orbit coupling, and then the isotropic Eliashberg equations, with an assumed μ* of 0.13, the conventional value (arXiv:cond-mat/9604124), which we take at the phonons' root mean square energy", "program": "dft", "known_error": "In our tests on 39 superconductors it gave 0.3 to 5.5 times the measured transition temperature, and typically 1.3 times, on 20 its λ was typically 1.5 times the value inferred from experiment, and a few metals that hardly superconduct, or don't, got transitions of up to 12 K."}, "notes": ["The mesh of phonons stands for a supercell 12 Å wide. The electrons' smearing of 0.4 eV, with which the phonons were calculated, can hide a weak charge-density wave. For the sums over the Fermi surface, the phonons and their coupling were interpolated onto a much denser mesh.", "A transition temperature of zero means that none was found down to 0.1 K."], "caution": "Some of these results are doubtful; see the notes after them.", "values": {"electron_phonon_coupling_lambda": 0.32, "lambda_by_the_element_that_moves": {"Cu": 0.2, "Sb": 0.12}, "three_lowest_branches_share_of_lambda_percent": 29, "most_strongly_coupled_share_of_the_zone_that_gives_half_of_lambda_percent": 45, "superconducting_temperature_K": 0.0, "superconducting_temperature_at_other_mu_star_K": {"0.10": 0, "0.16": 0}, "superconducting_temperature_anisotropic_K": 0.0, "sommerfeld_coefficient_with_phonon_enhancement_mJ_per_K2_per_mol_of_formula_units": 2.5, "states_of_both_spins_at_fermi_level_per_eV_per_atom": 0.27, "plasma_energy_eV": 6.5, "root_mean_square_fermi_speed_1e6_m_per_s": 0.99, "coupling_weighted_logarithmic_mean_phonon_energy_meV": 11, "coupling_weighted_root_mean_square_phonon_energy_meV": 14, "lambda_times_mean_square_phonon_energy_meV2": 58, "phonon_energy_below_which_half_of_lambda_lies_meV": 12, "highest_phonon_energy_meV": 26}, "measured": ["The measured superconducting critical temperature is about 0.085 K (quoted by Thakur et al., arXiv:1410.0805, 2014).", "Measured: superconducting temperature 0.085 K."], "structure": {"origin_choice": 2, "cell": {"a": 3.999, "c": 6.057}, "sites": [["Cu", "2a", 0.75, 0.25, 0], ["Cu", "2c", 0.25, 0.25, 0.2654], ["Sb", "2c", 0.25, 0.25, 0.7016]], "relaxed_in": "r²SCAN", "starting_structure": "a measured one from the Crystallography Open Database"}, "ground_state": {"method": "r²SCAN", "program": "dft", "energy_above_hull_meV_per_atom": 31, "magnetic_order": "none"}, "notes_on_the_results": {"notes": ["With an eighth of the points on the mesh for the Fermi surface, λ comes out within 1%. The full mesh's density of states is within 3% of the converged one. The phonons' own mesh wasn't refined. At q = (0.5, 0, 0), q = (0.5, 0, 0.5), q = (0.5, 0.5, 0) and q = (0.5, 0.5, 0.5) in the reciprocal axes of the cell that is given, where a distortion would double the primitive cell, the phonons are merely interpolated, so an instability there could be missed."]}, "run_times": {"this_property": ["r²SCAN single point, 2 runs (6 atoms): 6 s (96 k-points) and 12 s (968 k-points) on 4 vCPUs (AMD EPYC).", "r²SCAN relaxation (6 atoms, 384 k-points, 3 steps): 11 s on 4 vCPUs (AMD EPYC).", "r²SCAN DFPT electron–phonon coupling with its ground state, Boltzmann resistivity and Eliashberg equations (6 atoms, 486 k-points, 18-point q-mesh, 9,216-point fine k- and q-mesh): 5.3 min on 60 vCPUs (Intel Xeon).", "Together these used 5.4 vCPU-hours."]}}